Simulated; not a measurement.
{"material": "amorphous Si₅₀Ca₄₀P₁₀ oxide", "nominal_atomic_percent": {"Ca": 15.09, "O": 62.26, "P": 3.77, "Si": 18.87}, "how_its_cells_were_made": "The learned potential PET-MAD-S 1.6 cooled 6 melts of about 101 atoms (starting temperature 3600 to 4500 K) at 78 to 98 K/ps, with its pressure corrected to DFT's, to 45% of their starting temperature, and then to 300 K in a few ps. VASP, in r²SCAN+rVV10 without spin, then relaxed each glass's atoms and volume at 0 K. Springs kept the hot anions from pairing. So fast a quench leaves more disorder than a real glass has, and the composition may really crystallise or unmix.", "cells": 6, "density": {"method": "The volume that VASP's r²SCAN+rVV10 gave after the learned potential's quench.", "known_error": "It was 4% from the measured density (root mean square) in 45 oxide glasses and dense films.", "g_per_cm3": 2.74}, "thermal_conductivity": {"method": "Calculated by the harmonic theory of Allen and Feldman, in r²SCAN+rVV10 without spin, by our plane-wave PAW DFT code. That relaxed each cell's atoms again at its volume, to 0.003 eV/Å, and found its force constants by perturbation theory, at 500 eV and Γ. They were interpolated to 4×4×4 wavevectors, with the long-ranged forces of the Born charges. A mode's diffusivity sums its couplings to the others by the heat flux, and we gave that sum's delta function a Gaussian's standard deviation of 1.3 meV, which is four spacings of the lower half of the modes. The modes have Bose–Einstein statistics, and the structure is frozen at every temperature. Anharmonicity, the long free paths of sound waves, any electrons' heat and a film's interfaces are left out.", "known_error": "It usually reads low, and it failed its check on films. For about 55 bulk oxide glasses at room temperature, it gave a median 0.8 of the measured value, and 0.65 to 1.1 for eight in ten. About a quarter of those were measured as diffusivities, which we multiplied by our own heat capacities. For 19 oxide and nitride films the median was 0.8 too, but that range was 0.5 to 1.6, and it predicted the changes between one laboratory's films no better than assuming none. In–Zn and In–Ga–Zn oxides read 0.45 to 0.75, and no oxide of Hf or Zr could be checked. Other temperatures are nearly unchecked, and the cold values can be much lower still, as Si₃N₄'s was at 100 K.", "numerical_tests": "In tests on three to fourteen oxide cells each, other k-points, a higher cutoff or HSE06 moved the value at 300 K by under 2%. Twice the atoms moved Al₂O₃'s by 2%, and SiO₂'s by −1 ± 8%. VASP's force constants, with our own sum, agreed within 3% in two cells.", "cautions": ["Some of these results are doubtful; see the notes after them."], "at_300_k_w_per_m_k": 0.779, "its_standard_error_over_the_cells": 0.01, "by_cell_at_300_k_w_per_m_k": {"1": 0.79, "2": 0.829, "3": 0.792, "4": 0.763, "5": 0.766, "6": 0.735}, "thermal_diffusivity_at_300_k_mm2_per_s": 0.389, "by_temperature_w_per_m_k": {"100 K": 0.441, "150 K": 0.584, "200 K": 0.674, "250 K": 0.735, "300 K": 0.779, "400 K": 0.838, "500 K": 0.875, "600 K": 0.899}, "notes_on_the_results": {"cautions": ["In cell 1, some interpolated modes away from Γ are imaginary, and are left out."]}}, "minimum_thermal_conductivity": {"method": "Cahill and Pohl's formula, for comparison, with the speeds of sound from Voigt's averages of VASP's r²SCAN+rVV10 elastic constants. For those a learned potential proposed how the ions follow a strain.", "known_error": "For about 75 oxides and nitrides, the value at 300 K was a median 1.0 times the measured one, and 0.7 to 1.6 for eight in ten. Such cells' Young's moduli average about a fifth under the measured ones, so the speeds are probably a tenth low.", "longitudinal_and_transverse_speeds_km_per_s": [5.71, 3.2], "at_300_k_w_per_m_k": 1.0, "at_high_temperature_w_per_m_k": 1.2}, "thermodynamics": {"method": "Our harmonic sums over the same r²SCAN+rVV10 modes of our DFT code, at constant volume.", "known_error": "They weren't checked against measurements. They leave out anharmonicity, expansion, the glass transition and the configurational entropy.", "heat_capacity_j_per_g_k": {"100 K": 0.292, "150 K": 0.443, "200 K": 0.561, "250 K": 0.654, "300 K": 0.73, "400 K": 0.84, "500 K": 0.913, "600 K": 0.962}, "vibrational_entropy_at_300_k_j_per_k_and_mole_of_atoms": 16.7, "zero_point_energy_mev_per_atom": 90.2}, "vibrations": {"method": "Our sums over the same harmonic r²SCAN+rVV10 modes and Allen–Feldman diffusivities of our DFT code, with the cells pooled. A participation ratio is 1 where all atoms share a mode's energy equally.", "known_error": "They weren't checked against measurements. In four cells of various glasses, VASP's wavenumbers agreed within about 5 cm⁻¹ (root mean square). So small a cell describes the lowest band poorly, and overstates a localised mode's participation ratio.", "columns": ["per cent of the modes", "their mean diffusivity in mm²/s", "per cent of the conductivity at 300 K", "their mean participation ratio at Γ", "per cent of the infrared intensity at Γ, by the Born charges of every cell"], "by_wavenumber_per_cm": {"0 to 100": [6.9, 0.793, 21.1, 0.41, 0.6], "100 to 200": [16.0, 0.559, 33.4, 0.41, 3.1], "200 to 300": [15.5, 0.414, 22.4, 0.39, 7.2], "300 to 400": [12.3, 0.254, 9.7, 0.39, 6.2], "400 to 500": [11.5, 0.219, 6.8, 0.38, 9.9], "500 to 600": [7.8, 0.15, 2.7, 0.29, 5.6], "600 to 700": [3.8, 0.123, 0.9, 0.24, 2.1], "700 to 800": [4.5, 0.106, 0.7, 0.18, 4.4], "800 to 900": [2.2, 0.055, 0.1, 0.09, 5.4], "900 to 1000": [6.7, 0.122, 0.7, 0.14, 23.6], "1000 to 1100": [8.3, 0.185, 1.0, 0.19, 19.7], "1100 to 1200": [3.7, 0.197, 0.4, 0.11, 9.5], "1200 to 1300": [0.9, 0.088, 0.0, 0.03, 2.7]}}, "dielectric_response": {"method": "Perturbation theory in r²SCAN+rVV10 by our DFT code, on a shifted 2×2×2 mesh, with the ions' part from the harmonic modes at Γ. One soft mode can dominate that part in a cell, so these are medians over every cell.", "known_error": "These weren't themselves checked against measurements. In 356 oxide cells both constants were a median 2% above those of a method in VASP, whose static constant erred by about 25% against measured oxides. That one was 1.6 to 1.8 times too high for five of nine films with much La or Zr, and only 0.4 to 0.6 of the four highest measured constants, those of Nb₂O₅, SrTa₂O₆, LaLuO₃ and a bismuth borate.", "electronic_dielectric_constant": 2.58, "static_dielectric_constant": 7.32, "mean_born_charges_e": {"Ca": 2.37, "O": -1.72, "P": 3.3, "Si": 3.12}}, "run_times": ["r²SCAN+rVV10 relaxation, perturbation theory with a field and Allen–Feldman sums in our DFT code, 6 runs (101 to 103 atoms): 424 to 545 s each on 16 vCPUs (AMD EPYC)."]}